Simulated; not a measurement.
{"material": "amorphous Sb₃₆As₁₄Se₅₀", "family": "infrared chalcogenide glasses", "design": {"base": "Se", "second": "Sb", "second_percent": 36, "third": "As", "third_percent": 14, "fourth": null, "fourth_percent": 0}, "nominal_atomic_percent": {"As": 14.0, "Sb": 36.0, "Se": 50.0}, "method": "One cell of this glass, which learned potentials quenched from the melt and DFT then relaxed. One cell's values scatter about the glass's. The melts were cooled under a load, which was chosen to bring six trial glasses near their measured densities. So fast a quench leaves more disorder than a real glass has, and the composition may really crystallise or unmix. VASP then calculated the cells in r²SCAN+rVV10 at one k-point, without spin. A cell counts as relaxed if no force is over 0.15 eV/Å. A learned potential proposes how the ions follow a strain or a field, and directions in which it slides are pinned. That can leave one cell's modulus a fifth too high. The moduli are Voigt's averages, an upper bound. Neighbours are counted within 0.4 Å of the sum of their covalent radii but not across four-membered rings, and their means are over the atoms. The mean bond length averages each kind of bond's median. The formation energy is from the elements' crystals and molecules, whose runs had their own cutoff and k-meshes, with no correction. The electrons' responses are plain r²SCAN's. The spectrum is of independent electrons on a finer mesh, with the empty bands raised by HSE06's shift. Tauc's line is fitted where α is 100,000 to 400,000 per cm. The index is at 1550 nm, from that spectrum alone. The index leaves out the defects' absorption, below the Tauc gap or under 0.25 eV in r²SCAN. A nearly gapless cell's index can be a fifth from the others'.", "check_against_measurements": {"summary": "Against measurements on chalcogenide films and glasses, this method's mean error, and its root-mean-square error in a change, were: density 3% low and 4% (32 cases, and 1 with no value); Young's modulus 14% low and 20% (32 cases); index 7% high and 11% (18 cases); dielectric constant κ 4% high and 24% (8 cases, and 2 with no value); Tauc gap 22% low and 29% (27 cases). Over amorphous materials of all sorts, they were 1% high and 2% for 50 bond lengths, and 1% high and 13% for 53 coordination numbers. Between like materials the Tauc gap did no better than predicting no change. There were too few cases to judge dielectric constant κ. No formation energy or thermal conductivity was compared.", "properties": {"density": {"bar": "met", "least_change_taken_as_resolved": "10%"}, "Young's modulus": {"bar": "missed, with an error in a change of 20%, against a bar of 13% and 44% for predicting no change", "least_change_taken_as_resolved": "22%"}, "refractive index": {"bar": "missed, with an error in a change of 11%, against a bar of 3.5% and 22% for predicting no change", "least_change_taken_as_resolved": "13%"}, "mean bond length": {"bar": "missed, with an error in a change of 2.7% among films, against a bar of 2% and 22% for predicting no change", "least_change_taken_as_resolved": "4%"}, "mean coordination number": {"bar": "missed, with an error in a change of 13% (15% among films), against a bar of 10% and 69% for predicting no change", "least_change_taken_as_resolved": "17%"}}, "failed": {"Tauc gap, between like materials": "an error in a change of 29%, against a bar of 9% and 24% for predicting no change"}}, "atoms_in_the_cell": {"As": 14, "Sb": 36, "Se": 50}, "density_g_per_cm3": 5.07, "youngs_modulus_gpa": 17.318, "mean_coordination": 2.58, "mean_bond_length_angstrom": 2.619, "formation_energy_ev_per_atom": -0.111, "bulk_modulus_gpa": 14.958, "shear_modulus_gpa": 6.625, "failures": [], "structure_from_the_learned_potential": {"cubic_cell_side_angstrom": 14.32, "positions_angstrom": {"As": [[12.313, 9.953, 7.172], [0.666, 4.577, 2.669], [11.46, 7.625, 10.165], [11.635, 5.238, 10.8], [1.946, 6.829, 11.145], [13.582, 12.69, 5.748], [11.904, 13.383, 4.008], [6.91, 3.662, 8.745], [0.473, 2.268, 3.54], [6.986, 5.233, 13.471], [1.223, 4.45, 11.161], [12.832, 5.509, 12.916], [6.333, 6.056, 8.587], [7.763, 2.969, 14.257]], "Sb": [[9.971, 8.875, 4.151], [13.088, 1.512, 10.301], [11.954, 7.347, 7.626], [1.987, 11.067, 3.27], [7.706, 2.703, 11.344], [5.191, 10.516, 9.625], [7.295, 2.021, 5.165], [0.295, 5.587, 5.188], [9.416, 3.861, 7.707], [4.471, 2.788, 0.483], [12.135, 7.335, 1.719], [7.129, 8.169, 1.531], [13.638, 4.273, 9.286], [8.044, 12.729, 3.466], [8.818, 8.108, 10.237], [9.263, 13.917, 9.566], [12.812, 11.594, 2.173], [3.555, 9.239, 13.474], [3.585, 6.39, 2.367], [0.473, 9.225, 6.497], [4.665, 0.005, 10.309], [7.587, 10.968, 12.228], [1.75, 11.823, 10.098], [3.18, 3.562, 9.546], [12.15, 2.795, 3.804], [14.114, 7.784, 12.485], [4.301, 13.711, 5.227], [0.886, 0.95, 13.816], [4.76, 13.005, 1.293], [9.83, 13.818, 13.833], [3.759, 5.197, 5.831], [8.036, 10.018, 6.925], [1.538, 0.496, 7.743], [6.385, 6.441, 5.886], [9.058, 3.162, 2.327], [12.549, 10.125, 11.565]], "Se": [[10.061, 2.071, 10.165], [0.346, 7.26, 8.19], [0.299, 8.308, 0.575], [3.947, 6.036, 8.902], [2.279, 12.254, 0.98], [5.596, 9.245, 7.353], [4.638, 0.472, 13.671], [10.158, 3.129, 0.013], [13.841, 0.959, 1.746], [8.464, 5.299, 11.594], [3.827, 12.34, 11.765], [6.921, 13.495, 5.719], [8.226, 4.617, 5.405], [4.489, 9.147, 1.596], [0.415, 11.497, 12.261], [7.461, 9.556, 3.777], [9.297, 0.511, 2.428], [3.218, 7.528, 4.688], [3.337, 6.659, 13.117], [13.217, 10.973, 9.156], [9.335, 9.126, 12.608], [4.484, 0.668, 2.937], [13.666, 7.945, 4.477], [7.197, 14.151, 11.211], [9.467, 1.559, 6.522], [1.396, 0.864, 10.339], [3.621, 3.94, 3.562], [10.607, 12.796, 11.458], [12.228, 12.788, 14.281], [10.1, 12.178, 5.05], [13.02, 1.993, 12.833], [10.837, 9.952, 1.794], [5.167, 3.924, 12.444], [9.574, 6.742, 2.732], [4.412, 11.332, 4.247], [10.991, 6.76, 13.801], [9.106, 7.653, 6.919], [9.0, 10.617, 9.238], [13.376, 0.505, 6.873], [8.078, 11.992, 0.258], [1.19, 13.307, 4.418], [5.947, 8.866, 12.501], [6.172, 5.965, 2.517], [1.989, 3.269, 14.214], [1.799, 3.027, 7.304], [12.689, 4.508, 1.834], [12.315, 4.44, 5.763], [2.816, 9.502, 9.53], [4.781, 12.78, 8.259], [5.628, 2.373, 7.166]]}}, "structure_relaxed_by_dft": {"cubic_cell_side_angstrom": 14.538, "positions_angstrom": {"As": [[12.404, 10.11, 7.284], [0.824, 4.782, 3.012], [11.572, 7.71, 10.294], [11.757, 5.298, 10.777], [1.98, 6.827, 11.348], [14.023, 12.677, 5.676], [12.052, 13.386, 4.237], [6.782, 2.877, 8.42], [0.5, 2.354, 3.38], [7.676, 5.302, 14.207], [1.181, 4.47, 11.427], [12.882, 5.62, 12.936], [6.544, 5.31, 8.758], [8.241, 2.9, 0.056]], "Sb": [[10.08, 8.924, 4.225], [13.281, 1.692, 10.299], [12.039, 7.498, 7.734], [2.132, 11.378, 3.098], [7.694, 2.966, 11.868], [5.272, 10.496, 10.316], [7.357, 1.733, 4.66], [0.07, 5.553, 5.494], [9.151, 3.745, 7.372], [4.689, 2.854, 0.88], [12.355, 7.606, 1.492], [7.356, 8.088, 1.703], [13.96, 4.462, 9.406], [8.597, 12.393, 3.164], [8.947, 8.234, 10.543], [9.079, 14.441, 9.699], [12.723, 11.8, 2.084], [3.468, 9.359, 13.622], [3.582, 6.892, 2.469], [0.384, 9.368, 6.644], [4.82, 14.378, 9.636], [8.174, 11.535, 12.096], [1.775, 12.04, 10.156], [3.192, 3.41, 9.911], [12.509, 2.171, 4.386], [14.212, 7.879, 12.338], [4.492, 13.81, 5.536], [1.027, 1.105, 14.044], [5.051, 13.57, 1.631], [9.755, 14.276, 14.422], [3.481, 5.687, 6.033], [7.86, 9.907, 7.298], [1.694, 0.43, 7.877], [6.355, 6.312, 6.228], [10.912, 3.807, 2.558], [12.846, 10.437, 11.667]], "Se": [[9.94, 2.216, 10.493], [0.26, 7.521, 8.441], [0.02, 8.56, 0.263], [4.247, 5.727, 9.439], [2.663, 12.711, 0.925], [5.95, 8.64, 8.512], [5.216, 0.675, 14.127], [10.628, 2.946, 0.062], [13.845, 1.49, 1.471], [8.792, 5.362, 12.061], [3.734, 13.047, 11.625], [7.113, 13.662, 5.35], [8.061, 4.611, 5.163], [4.414, 9.318, 1.55], [0.333, 11.979, 12.326], [7.52, 9.517, 3.956], [9.668, 0.159, 2.499], [3.408, 8.019, 4.798], [3.088, 6.776, 13.474], [13.325, 11.227, 9.227], [9.535, 9.446, 12.807], [4.295, 0.888, 3.24], [13.983, 7.935, 4.609], [6.942, 14.422, 11.202], [9.516, 1.485, 6.194], [1.189, 0.787, 10.414], [3.279, 4.251, 3.904], [10.333, 13.076, 11.571], [12.132, 13.08, 14.467], [10.279, 12.103, 5.243], [13.408, 2.065, 12.86], [10.499, 10.507, 1.925], [5.533, 4.461, 13.395], [9.563, 6.866, 2.65], [4.416, 11.502, 4.328], [11.078, 6.881, 13.894], [9.284, 7.744, 6.879], [9.366, 10.551, 9.288], [13.764, 0.127, 7.083], [7.918, 12.37, 0.029], [1.079, 13.598, 4.12], [5.859, 9.222, 12.62], [6.064, 6.049, 2.66], [2.263, 3.361, 0.027], [1.979, 3.011, 7.548], [13.063, 5.04, 1.714], [12.185, 4.538, 5.499], [2.817, 9.641, 10.11], [5.181, 12.438, 8.021], [5.503, 2.31, 6.463]]}}, "run_times": ["melt and quench on a learned NEP in LAMMPS, and an anneal on PET-MAD-S 1.6, 6 runs (100 atoms): 778 to 1,919 s each on 4 vCPUs (AMD EPYC).", "r²SCAN+rVV10 relaxation in VASP, 6 runs (100 atoms): 791 to 2,071 s each on 16 vCPUs (AMD EPYC, Intel Xeon).", "r²SCAN response to a field in VASP, 4 runs (100 atoms): 1,607 to 2,689 s each on 16 vCPUs (AMD EPYC, Intel Xeon).", "r²SCAN+rVV10 force constants in VASP, 4 runs (100 atoms): 552 to 750 s each on 16 vCPUs (AMD EPYC).", "r²SCAN+rVV10 elastic constants in VASP, 6 runs (100 atoms): 671 to 828 s each on 16 vCPUs (AMD EPYC, Intel Xeon).", "HSE06 levels in VASP, 4 runs (100 atoms): 186 to 488 s each on 16 vCPUs (AMD EPYC, Intel Xeon).", "r²SCAN optical spectrum in VASP, 4 runs (100 atoms): 335 to 678 s each on 16 vCPUs (AMD EPYC, Intel Xeon)."]}